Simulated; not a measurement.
{"formula": "Zr4NbRu5", "space_group": "P4/mmm", "property": "optical response and colour of a metal", "method": {"name": "r²SCAN", "program": "dft", "known_error": "In our tests on 21 metals, its reflectance near 633 nm missed the measured one by 4 percentage points in the median, but by 19 to 28 in copper, TiN and AuAl₂, and in an earlier test by 38 in VN."}, "notes": ["The spectrum is that of independent particles, without local fields or spin–orbit coupling. The free electrons' damping isn't calculated, but taken as 0.1 eV. The transitions between bands are smeared by 0.1 eV, and their lifetimes, which would smooth peaks and dips, are left out.", "A reflectance is a flat surface's at normal incidence, and the colour is that of its mirror reflection in daylight. They and ε are means over polarisations. The film is free-standing and has that mean ε, and the sunlight is AM1.5G. The sphere is far smaller than the wavelength, and a value for a range is a mean over photon energy. The dip is the lowest clear local minimum from 390 to 750 nm, and its place is only rough.", "These are the figures of the magnetic order that is given, and can change much with that order. The plasma energy and colour can be far off if the moments are false.", "The lowest plasmon is taken as the first energy at which ε₁ rises through zero with an ε₂ under 2, or under 5 if that zero is sharp. The strongest peak of energy loss can lie far higher. Over 8 eV ε₁ often grazes zero, so the plasmon can be many eV wide, and another zero could have counted. Its energy hasn't been tested against measurement."], "caution": "The crystal's structure or ground state is in some doubt; see the notes after the results.", "values": {"unscreened_plasma_energy_of_free_electrons_eV": 4.16, "least_unscreened_plasma_energy_over_polarisations_eV": 3.43, "polarisation_of_plasmon_and_onset": "across c", "lowest_plasmon_eV": 11.63, "interband_onset_eV": null, "reflectance_percent": {"450 nm": 52, "550 nm": 53, "633 nm": 53, "650 nm": 53}, "permittivity_at_633_nm": {"ε1": 8.1, "ε2": 24}, "dip_in_reflectance": {"wavelength_nm": 510, "reflectance_percent": 51}, "interband_ε2": {"0.5 eV": 64, "0.75 eV": 44, "1 eV": 30, "1.25 eV": 26, "1.5 eV": 25, "2 eV": 24, "3 eV": 24, "5 eV": 15}, "colour_CIELAB": {"L*": 77, "a*": 0, "b*": 0, "C*": 0}, "sunlight_absorbed_by_an_opaque_piece_percent": 43, "daylight_through_a_10_nm_film_percent": 18, "width_of_hyperbolic_range_eV": 0.0, "absorption_of_a_small_sphere_in_water_um2_per_um3": {"400 to 700 nm": 9.2, "700 to 1350 nm": 4.8}, "mean_interband_ε2_from_800_to_2500_nm": 36}, "structure": {"cell": {"a": 3.238, "c": 16.173}, "sites": [["Zr", "2g", 0, 0, 0.1975], ["Zr", "2g", 0, 0, 0.3991], ["Nb", "1a", 0, 0, 0], ["Ru", "1d", 0.5, 0.5, 0.5], ["Ru", "2h", 0.5, 0.5, 0.0949], ["Ru", "2h", 0.5, 0.5, 0.2976]], "relaxed_in": "r²SCAN", "starting_structure": "a calculated one from the Alexandria database"}, "ground_state": {"method": "r²SCAN", "program": "dft", "energy_above_hull_meV_per_atom": 23, "magnetic_order": "ferromagnetic", "kind_of_order_is_decided_in_this_method": false}, "notes_on_the_results": {"notes": ["The free electrons' plasma energy is 4.16 eV (4.5 across c and 3.4 along c). The plasmon is given for light polarised across c, where the crystal conducts best. That polarisation's ε₁ first rises through zero at 1.12 eV, but with an ε₂ of 28 that is too damped to count as a plasmon. The lowest zero that is sharp, or has little loss, is the plasmon at 11.63 eV.", "For light polarised across c, the ε₂ of the transitions between bands is already over 1 at 0.3 eV, the lowest energy that is looked at, so no onset is given. A clear window, in which it stays under 1 just above the plasmon, is looked for only where the plasmon lies under 5 eV.", "The absorption of a small sphere of it in water has no strong, clear peak between 0.5 and 5 eV, but rises to 35 μm² per μm³ by 5 eV. The sphere's plasmon needs ε₁ near −3.5 and a small ε₂.", "The remaining notes are on the crystal's structure and ground state.", "The magnetic order is undecided, since the lowest states are too close to rank with confidence. DFT often gives a metal weak moments that the real one lacks, so this one's may not be real."]}, "run_times": {"this_property": ["r²SCAN single point with independent-particle optics (10 atoms, 484 k-points, 242-point k-mesh for the optics, 174 bands, k·p interpolation between the k-points, spin-polarised): 6.4 min on 4 vCPUs (AMD EPYC)."]}}